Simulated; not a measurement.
{"formula": "Ra2ZnIrO6", "space_group": "Fm-3m", "property": "relaxed structure and formation energy", "method": {"name": "r²SCAN", "program": "dft", "known_error": "On oxides and halides in our tests, it missed measured formation enthalpies by 0.07 eV per atom and volumes by 1% on average."}, "notes": ["A learned potential took the relaxation's first steps, and DFT finished it. No distortion of lower symmetry was looked for, except any that an order of spins or orbitals brings, so the crystal may be unstable against one.", "The values with spin–orbit coupling rest on a further run, with no atom moved and the spins started along c. All the others leave it out.", "The hull is built from a list of measured and predicted phases of these elements, in the same method. Most of those were relaxed by a learned potential and then loosely by DFT, which in a few left the potential's cell as it was.", "In our tests the cohesive energies of 22 transition metals missed by 0.4 eV per atom on average, and a compound carries its elements' errors in proportion.", "The formation energy is relative to bcc Ra, hcp Zn, fcc Ir and O₂ molecules.", "Our list of phases has no other structure of this formula, so none was compared.", "Nearly all the compounds of Ra from which the hull is built are copies of like elements' compounds, so a missing competing phase is likelier than usual.", "Radium has no stable isotope, so this crystal is radioactive.", "Its gap is called direct or indirect in the zone of the magnetic cell, which is twice as large as the crystal's primitive cell and folds its bands.", "With spin–orbit coupling a gap in r²SCAN is usually too narrow, so it needn't be nearer the real one than the gap without.", "The magnetic orders were compared without spin–orbit coupling, which is strong on Ir, and can change which is lowest.", "r²SCAN can choose the wrong magnetic order, or give one to a crystal that really has none."], "caution": "Some of these results are doubtful; see the notes after them.", "values": {"formation_energy_eV_per_atom": -1.908, "energy_above_hull_meV_per_atom": 3, "cohesive_energy_eV_per_atom": 4.76, "band_gap_eV": 0.71, "gap_is_direct": false, "least_direct_gap_eV": 0.74, "density_g_per_cm3": 9.65, "volume_Å3_per_atom": 13.86, "magnetic_order": "antiferromagnetic", "kind_of_order_is_decided_in_this_method": true, "net_moment_μB_per_formula_unit": 0.0, "formation_energy_with_spin_orbit_eV_per_atom": -1.914, "band_gap_with_spin_orbit_eV": 0.48, "dimensions_of_bonding": 3, "is_polar": false, "nearest_neighbours_Å": {"Ir–O": 1.95, "Zn–O": 2.15, "Ra–O": 2.91}, "neighbours": {"Ra": "12 O at 2.91 Å [RaO₁₂ cuboctahedron]", "Zn": "6 O at 2.15 Å [ZnO₆ octahedron]", "Ir": "6 O at 1.95 Å [IrO₆ octahedron]", "O": "1 Ir at 1.95 Å, 1 Zn at 2.15 Å (Ir–O–Zn 180°) and 4 Ra at 2.91 Å"}, "shortest_distances_of_other_pairs_Å": {"Ra–Zn": 3.56, "Ra–Ir": 3.56}, "lowest_mixture_of_other_formulas": [{"formula": "Ra2IrO5", "space_group": "Pnma", "share_of_atoms": 0.8, "formation_energy_eV_per_atom": -1.979, "structure_is_by_analogy": true}, {"formula": "ZnO", "space_group": "P6_3mc", "share_of_atoms": 0.2, "formation_energy_eV_per_atom": -1.636, "structure_is_from": "the Materials Project"}], "energy_above_that_mixture_meV_per_atom": 3}, "structure": {"cell": {"a": 8.215}, "sites": [["Ra", "8c", 0.25, 0.25, 0.25], ["Zn", "4a", 0, 0, 0], ["Ir", "4b", 0.5, 0.5, 0.5], ["O", "24e", 0.2621, 0, 0]], "relaxed_in": "r²SCAN", "before_relaxation": {"source": "a guess, made by putting other elements into another crystal's structure, with its cell estimated from like compounds, by learned potentials and a fit to DFT's volumes", "space_group": "Fm-3m", "cell": {"a": 8.193}, "sites": [["Ra", "8c", 0.25, 0.25, 0.25], ["Zn", "4a", 0, 0, 0], ["Ir", "4b", 0.5, 0.5, 0.5], ["O", "24e", 0.2585, 0, 0]]}}, "notes_on_the_results": {"notes": ["Through its 12 O, Ra shares faces with 6 Ra, 4 Zn and 4 Ir, and corners with 12 Ra. Through its 6 O, Zn shares faces with 8 Ra, and corners with 6 Ir. Through its 6 O, Ir shares faces with 8 Ra, and corners with 6 Zn.", "The relaxed crystal is itself among the listed phases, one built by analogy with a form of Ba₂ZnIrO₆.", "Without a U, the gap in r²SCAN of a compound with moments on an open d shell can be several times too narrow."]}, "run_times": {"relaxation_and_ground_state": ["The learned potential PET-MAD, first guess at the structure, which DFT may not use (10 atoms): 14 s on 4 vCPUs (Intel Xeon).", "r²SCAN single point, 9 runs: from 5 s (10 atoms, 5×5×5 k-mesh, light settings) to 72 s (20 atoms, 64 k-points, spin-polarised, light settings) on 4 vCPUs (Intel Xeon), summing to 4.2 min.", "r²SCAN single point (20 atoms, 150 k-points, spin-polarised): 8 s on 16 vCPUs (AMD EPYC).", "r²SCAN relaxation (10 atoms, 5×5×5 k-mesh, spin-polarised, 5 steps): 47 s on 4 vCPUs (Intel Xeon).", "r²SCAN single point with band energies, 3 runs (20 atoms, spin-polarised): from 10 s (150 k-points, bands at 15 k-points) to 18 s (150 k-points, bands at 67 k-points) on 16 vCPUs, summing to 44 s.", "r²SCAN+SOC single point with band energies, 2 runs (20 atoms, 75 k-points): 3.0 min (bands at 10 k-points) and 4.0 min (with a search for the band edges over many further k-points) on 16 vCPUs.", "Together these used 2.5 vCPU-hours."]}}